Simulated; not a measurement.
{"formula": "Lu2Mo3O12", "space_group": "Pbcn", "property": "point defect", "of": {"defect": "Cl on O's site", "site": ["O", "8d", 0.1668, 0.3616, 0.2122]}, "method": {"name": "HSE06 supercell at one k-point, with the atoms held where r²SCAN left them after a search in PBEsol, and corrected for its size", "program": "VASP 6.6.1, with our DFT code for the band gap and the permittivities, and pydefect 0.10.1 for the correction"}, "notes": ["Only the nearest neighbours are listed, so longer bonds may be left out.", "In such a compound of Mo, HSE06's gap may be too wide as well as too narrow, and the levels' depths err with it.", "The remaining notes are on the crystal's structure and ground state.", "In a wide-gap oxide of Ti, V, Nb, Ta, Mo or W, the gap in r²SCAN is typically 0 to 15% below the measured edge of absorption, by our tests."], "caution": "Some of these results are doubtful; see the notes after them.", "structure": {"cell": {"a": 13.753, "b": 9.877, "c": 9.982}, "sites": [["Lu", "8d", 0.1183, 0.2492, 0.0338], ["Mo", "4c", 0, 0.974, 0.25], ["Mo", "8d", 0.1439, 0.3939, 0.383], ["O", "8d", 0.0312, 0.3221, 0.4268], ["O", "8d", 0.0602, 0.1286, 0.8682], ["O", "8d", 0.0858, 0.0778, 0.1684], ["O", "8d", 0.1399, 0.4298, 0.9102], ["O", "8d", 0.1668, 0.3616, 0.2122], ["O", "8d", 0.2364, 0.3216, 0.4826]], "relaxed_in": "r²SCAN", "starting_structure": "a calculated one from the Materials Project"}, "values": {"host_band_gap_eV": 5.49, "stable_charges": [1, 0], "transition_levels": [{"charges": "+1/0", "above_valence_band_eV": 3.9, "below_conduction_band_eV": 1.58}]}, "ground_state": {"method": "r²SCAN", "program": "our DFT code", "energy_above_hull_meV_per_atom": 0, "magnetic_order": "none"}, "notes_on_the_results": {"notes": ["Charges from +1 to −1 were calculated, in a supercell of 68 atoms whose images lie 9.9 Å apart. There, at one mean-value k-point, away from Γ, VASP relaxed twelve defect structures with PBEsol, and then, with r²SCAN, the best at each charge that the defect held. A relaxation stops, often at its first step in the second functional, once it is predicted to gain under 4 meV more in the first or 8 meV in the second, and that gain is counted. One that runs out of steps may have up to 50 meV left. The size correction (after Kumagai and Oba) uses a static permittivity of 6.7 to 7.3 by axis. Of three sites it is on the one that is lowest at a charge of +1, by 0.08 and 0.25 eV in PBEsol. Its other charges were started only there, and on another site its levels may differ. Of the six sites that O has, only three were calculated.", "VASP then ran HSE06 on three of the defect's structures and on the perfect cell, with the atoms held. Those are the states that were stable in r²SCAN or might become so, and the hybrid hasn't tested any other charge. The valence-band top is the perfect cell's highest level, moved by r²SCAN's step from its k-point to the true top, and the gap of 5.5 eV is HSE06's by our DFT code.", "As the Fermi level rises through the gap, the defect's charge goes from +1 to 0. (+1/0) lies 3.90 eV above the valence-band top and 1.58 eV below the conduction-band bottom. No negative state was found to be stable in the gap (though the crossing (0/−1) lies only 0.09 eV inside the conduction band).", "Counting from the valence-band top, the study from r²SCAN's energies, in the same gap, has (+1/0) at 3.94 eV; (0/−1) at 5.35 eV.", "At a charge of +1, it has 1 Mo at 2.27 Å and 1 Lu at 2.79 Å, where O had 1 Mo at 1.76 Å and 1 Lu at 2.20 Å, and lies 0.8 Å off the site. At a charge of 0, with one unpaired electron and 84% of the atoms' spin on one Mo, it has 1 Mo at 2.37 Å and 1 Lu at 2.71 Å, where O had 1 Mo at 1.76 Å and 1 Lu at 2.20 Å, and lies 0.9 Å off the site.", "At a charge of +1, HSE06 leaves a force of 0.7 eV/Å, net of any in the perfect cell, on an atom, so that state might gain up to some tenths of an eV by relaxing."], "on_the_method": {"known_error": "Twenty donors' levels were 0.13 eV from measured ones on average, but the eight deeper than 0.1 eV were 0.3 off and the worst 1.2."}}, "run_times": {"this_property": ["Our DFT code, r²SCAN single point (68 atoms, 8 k-points): 43 s on 4 vCPUs (Intel Xeon 6975P-C).", "Our DFT code, HSE06 single point with band energies (68 atoms, 4 k-points, bands at 4 k-points): 17 min on 32 vCPUs (AMD EPYC).", "Our DFT code, r²SCAN single point with band energies (68 atoms, 3×3×3 k-mesh, bands at 4 k-points): 2.1 min on 4 vCPUs (Intel Xeon Platinum 8259CL).", "Our DFT code, r²SCAN DFPT Γ-point phonons, permittivity and Born charges with their ground state (68 atoms, 8 k-points, further k-points of its own for the field's response): 8.0 min on 16 vCPUs (AMD EPYC).", "pydefect, finite-size charge corrections, 13 runs: 2 to 3 s each on 4 vCPUs, summing to 31 s.", "Its runs, timed or not, include those on the perfect crystal, and the semilocal search for the defect's structures."]}}